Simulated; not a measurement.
{"material": "amorphous Ge₃₀Se₃₆Te₃₄", "family": "selector and phase-change alloys", "design": {"base": "Ge", "second": "Se", "second_percent": 36, "third": "Te", "third_percent": 34, "fourth": null, "fourth_percent": 0}, "nominal_atomic_percent": {"Ge": 30.0, "Se": 36.0, "Te": 34.0}, "method": "One cell of this glass, which learned potentials quenched from the melt and DFT then relaxed. One cell's values scatter about the glass's. The melts were cooled under a load, which was chosen to bring six trial glasses near their measured densities. So fast a quench leaves more disorder than a real glass has, and the composition may really crystallise or unmix. VASP then calculated the cells in r²SCAN+rVV10 at one k-point, without spin. A cell counts as relaxed if no force is over 0.15 eV/Å. A learned potential proposes how the ions follow a strain or a field, and directions in which it slides are pinned. That can leave one cell's modulus a fifth too high. The moduli are Voigt's averages, an upper bound. Neighbours are counted within 0.4 Å of the sum of their covalent radii but not across four-membered rings, and their means are over the atoms. The mean bond length averages each kind of bond's median. The formation energy is from the elements' crystals and molecules, whose runs had their own cutoff and k-meshes, with no correction. The electrons' responses are plain r²SCAN's. The spectrum is of independent electrons on a finer mesh, with the empty bands raised by HSE06's shift. Tauc's line is fitted where α is 100,000 to 400,000 per cm. The index is at 1550 nm, from that spectrum alone. The index leaves out the defects' absorption, below the Tauc gap or under 0.25 eV in r²SCAN. A nearly gapless cell's index can be a fifth from the others'.", "check_against_measurements": {"summary": "Against measurements on chalcogenide films and glasses, this method's mean error, and its root-mean-square error in a change, were: density 3% low and 4% (32 cases, and 1 with no value); Young's modulus 14% low and 20% (32 cases); index 7% high and 11% (18 cases); dielectric constant κ 4% high and 24% (8 cases, and 2 with no value); Tauc gap 22% low and 29% (27 cases). Over amorphous materials of all sorts, they were 1% high and 2% for 50 bond lengths, and 1% high and 13% for 53 coordination numbers. Between like materials the Tauc gap did no better than predicting no change. There were too few cases to judge dielectric constant κ. No formation energy or thermal conductivity was compared.", "properties": {"density": {"bar": "met", "least_change_taken_as_resolved": "10%"}, "Young's modulus": {"bar": "missed, with an error in a change of 20%, against a bar of 13% and 44% for predicting no change", "least_change_taken_as_resolved": "22%"}, "refractive index": {"bar": "missed, with an error in a change of 11%, against a bar of 3.5% and 22% for predicting no change", "least_change_taken_as_resolved": "13%"}, "mean bond length": {"bar": "missed, with an error in a change of 2.7% among films, against a bar of 2% and 22% for predicting no change", "least_change_taken_as_resolved": "4%"}, "mean coordination number": {"bar": "missed, with an error in a change of 13% (15% among films), against a bar of 10% and 69% for predicting no change", "least_change_taken_as_resolved": "17%"}}, "failed": {"Tauc gap, between like materials": "an error in a change of 29%, against a bar of 9% and 24% for predicting no change"}}, "atoms_in_the_cell": {"Ge": 30, "Se": 36, "Te": 34}, "density_g_per_cm3": 4.724, "youngs_modulus_gpa": 15.184, "mean_coordination": 2.64, "mean_bond_length_angstrom": 2.51, "formation_energy_ev_per_atom": -0.086, "static_dielectric_constant": 17.446, "refractive_index": 3.16, "tauc_gap_ev": 0.852, "bulk_modulus_gpa": 12.599, "shear_modulus_gpa": 5.844, "electronic_dielectric_constant": 9.913, "hse06_gap_between_levels_at_gamma_ev": 1.035, "failures": [], "structure_from_the_learned_potential": {"cubic_cell_side_angstrom": 14.818, "positions_angstrom": {"Ge": [[9.854, 3.938, 6.153], [0.768, 9.911, 0.211], [4.332, 10.399, 0.458], [8.97, 2.239, 0.304], [5.463, 3.431, 11.678], [13.059, 4.762, 14.788], [2.751, 1.448, 9.419], [6.464, 14.051, 4.629], [8.741, 1.868, 3.388], [10.221, 1.306, 8.628], [7.474, 10.025, 13.656], [1.468, 9.612, 2.508], [1.699, 3.553, 0.815], [4.178, 6.16, 7.188], [13.734, 12.526, 1.459], [13.793, 11.192, 8.669], [1.524, 4.548, 7.436], [0.978, 0.578, 2.511], [12.414, 9.179, 2.436], [4.709, 13.375, 8.532], [2.803, 14.719, 5.327], [4.688, 11.506, 11.823], [9.03, 2.494, 11.873], [6.962, 6.275, 9.485], [4.596, 4.375, 0.288], [2.442, 12.593, 9.21], [10.075, 11.167, 12.062], [4.609, 0.024, 2.074], [6.506, 8.918, 6.348], [10.526, 12.537, 8.677]], "Se": [[5.5, 2.525, 13.871], [3.548, 3.668, 2.313], [4.402, 12.461, 14.033], [1.703, 14.429, 10.533], [6.197, 12.98, 2.573], [0.68, 12.284, 14.698], [5.945, 13.108, 10.582], [3.603, 10.651, 2.725], [6.167, 4.959, 7.692], [0.889, 2.363, 8.209], [13.566, 14.62, 2.528], [2.679, 10.806, 10.763], [8.56, 2.531, 7.517], [12.722, 13.227, 9.425], [0.962, 11.857, 7.491], [8.411, 4.057, 4.282], [8.985, 14.198, 9.306], [14.553, 4.425, 1.814], [10.643, 1.848, 1.937], [9.178, 0.658, 13.38], [3.191, 3.194, 10.933], [7.083, 2.2, 10.49], [11.026, 2.41, 10.559], [3.223, 4.499, 5.775], [8.736, 14.8, 4.842], [2.418, 13.595, 3.005], [4.62, 0.9, 8.077], [9.9, 10.551, 9.774], [5.844, 5.803, 11.593], [5.755, 9.371, 12.134], [2.567, 4.976, 13.956], [7.059, 2.007, 1.705], [4.945, 1.085, 4.463], [6.568, 9.741, 1.003], [4.244, 8.184, 5.901], [1.538, 1.245, 0.273]], "Te": [[2.445, 6.304, 9.113], [12.036, 2.757, 5.305], [13.958, 6.334, 12.83], [14.174, 5.412, 6.174], [8.929, 9.924, 4.941], [12.265, 12.482, 12.558], [10.147, 10.536, 2.466], [12.105, 6.819, 3.531], [7.78, 7.255, 4.491], [2.794, 8.763, 13.914], [14.171, 10.865, 3.623], [14.19, 4.543, 10.702], [11.336, 12.529, 0.373], [14.805, 2.417, 12.37], [9.512, 5.771, 9.773], [10.837, 12.176, 6.118], [1.138, 1.992, 4.629], [0.653, 7.825, 5.843], [14.056, 9.597, 10.681], [8.129, 12.477, 13.242], [1.56, 7.177, 3.247], [6.647, 8.777, 8.962], [12.377, 0.802, 7.246], [5.89, 12.254, 6.502], [10.974, 5.879, 1.166], [10.205, 6.343, 7.213], [9.714, 8.816, 13.186], [13.771, 7.648, 8.722], [12.467, 2.449, 13.767], [13.247, 8.827, 14.771], [12.316, 9.807, 7.007], [8.972, 4.436, 13.659], [6.252, 6.304, 0.679], [5.273, 7.01, 3.27]]}}, "structure_relaxed_by_dft": {"cubic_cell_side_angstrom": 14.873, "positions_angstrom": {"Ge": [[9.839, 3.987, 6.163], [0.745, 9.919, 0.279], [4.291, 10.428, 0.432], [9.0, 2.282, 0.341], [5.526, 3.333, 11.718], [13.181, 4.877, 14.756], [2.85, 1.348, 9.426], [6.448, 14.195, 4.621], [8.77, 1.964, 3.454], [10.188, 1.331, 8.616], [7.42, 10.094, 13.695], [1.461, 9.628, 2.574], [1.754, 3.582, 0.694], [4.208, 6.142, 7.235], [13.774, 12.583, 1.462], [13.797, 11.264, 8.751], [1.565, 4.458, 7.499], [0.926, 0.632, 2.399], [12.482, 9.212, 2.497], [4.733, 13.286, 8.51], [2.714, 0.169, 5.297], [4.667, 11.435, 11.822], [9.098, 2.414, 11.93], [7.012, 6.186, 9.484], [4.708, 4.386, 0.292], [2.463, 12.537, 9.191], [10.06, 11.312, 12.121], [4.559, 0.139, 2.075], [6.481, 9.052, 6.403], [10.545, 12.63, 8.706]], "Se": [[5.625, 2.519, 13.944], [3.559, 3.673, 2.259], [4.384, 12.46, 13.995], [1.717, 14.393, 10.473], [6.174, 13.152, 2.546], [0.699, 12.308, 14.817], [5.975, 12.961, 10.55], [3.574, 10.741, 2.689], [6.22, 4.941, 7.636], [1.007, 2.23, 8.163], [13.564, 14.728, 2.394], [2.664, 10.753, 10.751], [8.537, 2.614, 7.555], [12.733, 13.327, 9.503], [0.936, 11.793, 7.519], [8.413, 4.181, 4.275], [8.941, 14.261, 9.242], [14.702, 4.536, 1.707], [10.667, 1.949, 1.996], [9.402, 0.671, 13.526], [3.231, 2.858, 11.184], [7.119, 1.987, 10.611], [11.08, 2.247, 10.598], [3.224, 4.52, 5.791], [8.718, 0.047, 4.88], [2.371, 13.759, 3.06], [4.749, 0.774, 8.131], [9.819, 10.686, 9.837], [5.858, 5.696, 11.578], [5.737, 9.331, 12.188], [2.737, 4.933, 13.886], [7.09, 2.059, 1.745], [4.974, 1.215, 4.443], [6.526, 9.806, 0.999], [4.228, 8.194, 6.01], [1.514, 1.264, 0.162]], "Te": [[2.561, 6.089, 9.246], [11.92, 2.714, 5.23], [14.248, 6.438, 12.853], [14.239, 5.41, 6.335], [9.048, 9.948, 5.033], [12.248, 12.663, 12.607], [10.202, 10.537, 2.56], [12.269, 6.812, 3.522], [7.76, 7.344, 4.612], [2.733, 8.75, 14.009], [14.23, 10.939, 3.653], [14.161, 4.693, 10.685], [11.365, 12.514, 0.396], [14.849, 2.543, 12.287], [9.545, 5.662, 9.855], [10.931, 12.274, 6.163], [1.067, 2.193, 4.408], [0.685, 7.8, 6.127], [13.971, 9.696, 10.795], [8.075, 12.556, 13.33], [1.653, 7.235, 3.44], [6.784, 8.693, 8.981], [12.42, 0.966, 7.322], [5.967, 12.286, 6.425], [11.095, 5.93, 1.174], [10.302, 6.301, 7.336], [9.689, 8.938, 13.217], [13.855, 7.746, 8.805], [12.529, 2.579, 13.728], [13.274, 8.858, 14.859], [12.32, 9.857, 7.106], [9.011, 4.418, 13.658], [6.288, 6.352, 0.745], [5.232, 7.078, 3.332]]}}, "run_times": ["melt and quench on a learned NEP in LAMMPS, and an anneal on PET-MAD-S 1.6, 6 runs (100 atoms): 626 to 1,385 s each on 4 vCPUs (AMD EPYC, Intel Xeon).", "r²SCAN+rVV10 relaxation in VASP, 6 runs (100 atoms): 542 to 1,729 s each on 16 vCPUs (AMD EPYC, Intel Xeon).", "r²SCAN response to a field in VASP, 3 runs (100 atoms): 1,876 to 3,770 s each on 16 vCPUs (AMD EPYC, Intel Xeon).", "r²SCAN+rVV10 force constants in VASP, 3 runs (100 atoms): 477 to 847 s each on 16 vCPUs (AMD EPYC, Intel Xeon).", "r²SCAN+rVV10 elastic constants in VASP, 6 runs (100 atoms): 662 to 1,584 s each on 16 vCPUs (AMD EPYC, Intel Xeon).", "HSE06 levels in VASP, 4 runs (100 atoms): 168 to 260 s each on 16 vCPUs (Intel Xeon).", "r²SCAN optical spectrum in VASP, 4 runs (100 atoms): 506 to 596 s each on 16 vCPUs (AMD EPYC, Intel Xeon).", "r²SCAN response to a field in VASP, with no result: 194 s on 16 vCPUs (AMD EPYC)."]}